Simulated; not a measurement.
{"formula": "Sc3TiO6", "space_group": "P-1", "property": "orbital make-up of the electronic states", "method": {"name": "r²SCAN+U (U = 1.4 eV on Ti), with Löwdin's projections of the states", "program": "our DFT code", "known_error": "In our tests on eleven compounds of Cr to Ni, VASP's U, which acts on other orbitals than our DFT code's, gave the d states 1 to 9 points more of the valence edge, in one made the lowest empty state another band's, and moved the d states' centre up by up to 0.4 eV and the anion's p down by up to 0.6 in the five where those were compared, while another choice of orbitals often changes a share by 10 to 60% of itself."}, "notes": ["Our DFT code projects the states on free atoms' orbitals, made orthogonal by Löwdin's method, and our own script averages over energy, so counts and shares are approximate.", "A shell's centre is the mean energy of the middle 80% of its filled states, over all its element's atoms, and its marks are the means around their 10% and 90% points. Its count includes its share of the bonds, so a formally empty shell has one too.", "What a shell has below the lowest energy that is counted, as in the 2s bands of N, O and F, is left out, so its count can be short.", "Energies are from the valence-band top, and states are counted down to −12 eV. A shell may have gaps between its marks, so its centre is a mean and needn't be a level. Weight in a distant band can pull a mark far out, and the centre too.", "The U lowers the filled states of the shell that it acts on and raises the empty ones, so these figures depend on its size.", "The shares of the highest filled and the lowest empty state are means over any states that are degenerate with them. Those within 0.3 eV can differ, since a flatter band nearby can outweigh that state.", "The rest of the states lies in shells that aren't named, such as most elements' outer s, or in no orbital, as between the atoms. Most metals' empty p shells aren't projected on, so their neighbours' counts and shares take in part of that weight.", "The d shell of Sc is wide enough to take in part of the neighbours' states, so its weight in the filled states can be too high.", "The remaining notes are on the crystal's structure and ground state.", "The crystal's structure is within 0.1 Å of space group R-3.", "r²SCAN+U can choose the wrong magnetic order, or give one to a crystal that really has none.", "A U can give moments to a compound with one d electron that really has none, as it does the metal SrVO₃, and VO₂, whose ions really pair.", "With a U, an order of the d orbitals can distort a crystal far more than it really does."], "caution": "The crystal's structure or ground state is in some doubt; see the notes after the results.", "values": {"filled_shells": {"Sc 3d": {"electrons_per_atom": 1.2, "centre_eV": -5.51, "lower_mark_eV": -6.7, "upper_mark_eV": -4.1}, "Ti 3d": {"electrons_per_atom": 2.1, "centre_eV": -3.72, "lower_mark_eV": -6.6, "upper_mark_eV": -0.1}, "O 2p": {"electrons_per_atom": 5.0, "centre_eV": -5.09, "lower_mark_eV": -6.6, "upper_mark_eV": -3.7}}, "shares_within_0.3_eV_of_the_valence_band_top_percent": {"Ti 3d": 76, "O 2p": 16, "Sc 3d": 7, "the rest": 2}, "shares_within_0.3_eV_of_the_conduction_band_bottom_percent": {"Ti 3d": 59, "Sc 3d": 32, "O 2p": 7, "the rest": 2}, "shares_of_the_highest_filled_state_percent": {"Ti 3d": 75, "O 2p": 18, "Sc 3d": 6, "the rest": 1}, "shares_of_the_lowest_empty_state_percent": {"Sc 3d": 49, "Ti 3d": 41, "O 2p": 7, "the rest": 3}, "other_spins_edge_below_the_valence_band_top_eV": 3.27, "other_spins_edge_above_the_conduction_band_bottom_eV": 0.18, "top_and_bottom_have_opposite_spins": false}, "structure": {"cell": {"a": 6.137, "b": 6.177, "c": 6.183, "alpha": 92.14, "beta": 92.21, "gamma": 91.6}, "sites": [["Sc", "2i", 0.0604, 0.5714, 0.7547], ["Sc", "2i", 0.2471, 0.9408, 0.4324], ["Sc", "2i", 0.4313, 0.2492, 0.9384], ["Ti", "1a", 0, 0, 0], ["Ti", "1h", 0.5, 0.5, 0.5], ["O", "2i", 0.0347, 0.9005, 0.684], ["O", "2i", 0.0985, 0.3133, 0.9634], ["O", "2i", 0.1914, 0.5869, 0.4256], ["O", "2i", 0.3105, 0.9667, 0.0961], ["O", "2i", 0.4081, 0.5748, 0.8143], ["O", "2i", 0.4253, 0.1859, 0.5923]], "relaxed_in": "r²SCAN+U (U = 1.4 eV on Ti)", "starting_structure": "a calculated one from the Alexandria database"}, "ground_state": {"method": "r²SCAN+U", "program": "our DFT code", "energy_above_hull_meV_per_atom": 4, "magnetic_order": "ferromagnetic", "kind_of_order_is_decided_in_this_method": false}, "notes_on_the_results": {"notes": ["The remaining notes are on the crystal's structure and ground state.", "The crystal's relaxation began in space group R-3 with 20 atoms in the primitive cell, and didn't keep that symmetry.", "The magnetic order is undecided, since the lowest states are too close to rank with confidence.", "The gap depends on the order: in r²SCAN+U and on the same k-points, another state, with opposed spins and no net moment, has a gap that is 0.16 eV wider.", "The electrons with a U may settle in several states, and this is the lowest that a search found in this cell."]}, "run_times": {"this_property": ["Our DFT code, r²SCAN+U single point with density of states (20 atoms, 4×4×4 k-mesh, 9×9×9 k-mesh for the density of states, spin-polarised): 2.7 min on 16 vCPUs (AMD EPYC)."]}}